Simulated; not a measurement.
{"material": "amorphous As₂₃Si₁₆Sb₁₂Te₄₄.₁Se₄.₉", "family": "chalcogenide glasses", "design": {"Ge": 0, "As": 23, "Sb": 12, "Si": 16, "Ga": 0, "chalcogens": {"Te": 90, "Se": 10}}, "nominal_atomic_percent": {"As": 23, "Si": 16, "Sb": 12, "Te": 44.1, "Se": 4.9}, "method": "One small cell of this glass, which a learned potential quenched from the melt. r²SCAN-D3 in the DFT code relaxed the atoms without spin, in a cell whose volume the potential had set, and HSE06 was run on the result. A gap lies between a cell's highest filled and lowest empty levels at Γ. The gap without tail states leaves about four orbitals per hundred atoms out of each band. The formation energy is from the elements' crystals, with no correction. The quench is many orders of magnitude faster than any real melt's, and the glass has no hydrogen or pores, so a deposited film may be denser or lighter. This composition may crystallise or unmix when it is really melted. In tests r²SCAN-D3 lowered the potential's resting cells by 20 to 75 meV/atom, so the potential's structures are approximate. No glass with Sb and without Ge was compared with measurements. In such selenides this potential has given Sb four Se at 2.72 Å, where measured Ge–Ga–Sb–Se glasses have three at 2.58 Å, so this network may be its artefact.", "check_against_measurements": "None of these values has been checked against measurements.", "atoms_in_the_cell": {"As": 18, "Sb": 10, "Se": 4, "Si": 12, "Te": 35}, "shows_crystalline_order": false, "formation_energy_ev_per_atom": 0.013, "r2scan_gap_ev": 0.617, "r2scan_gap_without_tail_states_ev": 1.176, "hse06_gap_ev": 0.903, "hse06_gap_without_tail_states_ev": 1.529, "relaxation": {"converged": true, "steps": 18, "energy_change_ev": -1.936, "largest_force_left_ev_per_angstrom": 0.055}, "structure_from_the_learned_potential": {"cubic_cell_side_angstrom": 13.763, "positions_angstrom": {"As": [[13.329, 12.318, 12.617], [5.065, 12.789, 2.374], [8.62, 0.653, 0.138], [13.078, 2.832, 9.844], [6.525, 6.204, 13.027], [7.039, 2.18, 3.578], [9.341, 4.558, 0.422], [8.989, 6.452, 5.984], [10.155, 11.907, 11.155], [2.508, 4.642, 10.999], [7.566, 12.948, 1.899], [8.915, 6.118, 12.264], [7.474, 0.352, 5.261], [11.88, 11.981, 0.809], [1.097, 1.229, 10.607], [13.411, 6.111, 8.575], [9.112, 2.703, 7.522], [6.936, 4.525, 1.084]], "Sb": [[12.321, 7.871, 5.796], [13.589, 11.466, 4.615], [9.477, 12.642, 4.074], [1.962, 7.179, 7.593], [5.965, 5.46, 8.797], [3.075, 10.702, 11.351], [3.22, 4.546, 7.956], [10.408, 6.244, 2.232], [3.324, 7.054, 0.148], [2.342, 13.435, 7.384]], "Se": [[3.125, 13.059, 12.637], [8.162, 7.828, 2.356], [8.279, 10.923, 0.788], [12.284, 1.914, 13.169]], "Si": [[12.356, 0.532, 1.29], [13.516, 3.749, 0.121], [8.456, 13.393, 10.397], [6.874, 5.721, 5.147], [6.082, 3.498, 5.386], [9.111, 9.758, 10.975], [1.463, 12.423, 0.294], [2.105, 10.36, 1.403], [6.741, 6.154, 2.828], [0.202, 4.923, 10.565], [9.231, 11.072, 7.412], [9.763, 12.318, 13.481]], "Te": [[12.668, 5.743, 12.547], [2.835, 7.239, 10.958], [9.805, 4.523, 4.428], [10.953, 12.778, 6.696], [0.02, 13.252, 8.956], [4.303, 6.857, 3.051], [10.023, 9.023, 8.729], [9.333, 5.22, 8.302], [8.381, 10.118, 5.254], [13.099, 4.295, 2.49], [2.276, 3.7, 13.549], [6.466, 2.44, 7.713], [5.96, 8.38, 8.743], [7.262, 12.357, 8.441], [6.739, 0.127, 12.167], [9.669, 1.795, 9.962], [10.141, 8.404, 12.866], [0.974, 6.658, 4.988], [13.672, 3.706, 7.448], [5.159, 7.486, 5.87], [10.897, 1.413, 3.119], [3.399, 1.474, 9.296], [12.016, 9.435, 3.45], [13.684, 9.983, 7.077], [3.564, 3.519, 5.283], [4.809, 1.606, 2.318], [1.025, 0.436, 2.077], [0.833, 8.221, 1.0], [0.294, 10.084, 11.476], [6.624, 9.468, 11.311], [2.419, 10.533, 3.89], [6.098, 4.227, 11.351], [3.513, 11.121, 8.428], [5.366, 12.608, 4.993], [4.373, 9.728, 0.387]]}}, "structure_relaxed_by_dft": {"cubic_cell_side_angstrom": 13.763, "positions_angstrom": {"As": [[13.199, 12.381, 12.648], [5.01, 12.961, 2.215], [8.191, 0.676, 13.738], [12.938, 2.993, 9.817], [6.755, 6.368, 13.241], [7.186, 2.133, 3.681], [9.661, 4.666, 0.509], [9.017, 6.421, 6.169], [10.032, 11.972, 11.091], [2.395, 4.791, 10.829], [7.474, 12.859, 1.758], [9.108, 6.241, 12.383], [7.532, 0.188, 5.166], [11.57, 12.119, 0.729], [0.852, 1.287, 10.444], [13.269, 6.169, 8.471], [9.258, 2.575, 7.594], [7.253, 4.478, 1.111]], "Sb": [[12.398, 8.073, 5.585], [0.49, 11.538, 5.214], [9.48, 12.472, 3.968], [1.846, 7.29, 7.729], [6.365, 5.349, 8.794], [2.946, 10.749, 11.453], [3.451, 4.58, 7.775], [10.584, 6.408, 2.331], [2.999, 7.012, 0.225], [2.341, 13.734, 7.165]], "Se": [[2.914, 12.988, 12.861], [8.305, 7.783, 2.494], [8.021, 10.851, 0.502], [12.339, 1.913, 13.17]], "Si": [[12.175, 0.592, 1.332], [13.521, 3.798, 0.118], [8.255, 13.274, 10.194], [6.927, 5.54, 5.301], [6.129, 3.305, 5.5], [9.158, 9.769, 10.961], [1.199, 12.318, 0.487], [1.879, 10.244, 1.596], [6.993, 5.999, 2.947], [0.058, 5.052, 10.493], [9.195, 10.935, 7.257], [9.478, 12.403, 13.341]], "Te": [[12.67, 5.794, 12.581], [2.898, 7.389, 11.135], [10.213, 4.707, 4.565], [10.843, 12.704, 6.535], [13.556, 13.761, 8.393], [4.477, 6.55, 3.037], [10.171, 9.081, 8.755], [9.536, 5.098, 8.418], [8.36, 9.919, 5.195], [13.433, 4.343, 2.495], [2.245, 3.588, 13.148], [6.608, 2.294, 7.808], [6.271, 8.297, 8.687], [7.145, 12.022, 8.328], [6.444, 0.067, 11.828], [9.856, 1.488, 9.886], [10.297, 8.61, 12.87], [1.078, 6.704, 5.061], [13.488, 3.766, 7.369], [4.865, 7.082, 5.793], [10.483, 1.474, 2.863], [3.16, 1.896, 9.247], [12.454, 10.067, 3.575], [0.022, 9.786, 7.475], [3.631, 3.19, 5.315], [4.986, 1.78, 2.238], [0.786, 0.308, 2.29], [0.649, 8.024, 1.495], [0.251, 9.993, 11.816], [6.688, 9.227, 11.244], [2.783, 10.46, 3.986], [6.289, 4.412, 11.515], [3.168, 11.348, 8.23], [5.361, 12.549, 4.782], [4.051, 9.666, 0.379]]}}, "run_times": ["a learned potential's quench at 0.5 K/ps in LAMMPS, 4 melts to a run, 4 runs (399 to 401 atoms): 4,347 to 6,270 s each on 4 vCPUs (AMD EPYC, Intel Xeon).", "a learned potential's quench of 6 small cells in LAMMPS (80 atoms): 188 s on 4 vCPUs (AMD EPYC).", "r²SCAN-D3 relaxation, 6 runs (79 to 81 atoms): 113 to 401 s each on 16 vCPUs (AMD EPYC, Intel Xeon).", "r²SCAN-D3 single point, 6 runs (79 to 81 atoms): 9 to 27 s each on 16 vCPUs (AMD EPYC, Intel Xeon).", "HSE06 single point, 6 runs (79 to 81 atoms): 27 to 50 s each on 16 vCPUs (AMD EPYC, Intel Xeon)."]}